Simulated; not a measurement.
{"formula": "Sc6WO12", "space_group": "R-3", "property": "core-level shift in X-ray photoemission", "of": {"line": "W 4f", "reference": "tungsten, in space group 229"}, "method": {"name": "r²SCAN without spin–orbit coupling, with a core electron taken out of one atom in a supercell of 57 atoms, and the valence electrons relaxed (ΔSCF). Our own script subtracts the reference crystal's result", "program": "VASP 6.6.1, with our DFT code and pydefect 0.10.1 for a charged supercell's images", "known_error": "In our tests on 16 lines of oxides with a gap, 11 shifts were 0.4 to 1.5 eV above the measured ones, by 1.1 on average, and the others, which were Ti's and those of the narrow-gap Bi₂O₂Se, were up to 0.8 below them."}, "notes": ["The hole leaves the supercell charged. The screening part includes a correction of +0.49 eV for its periodic images, with the electrons' permittivity of 4.7 to 4.9 that our DFT code gives in r²SCAN.", "Counted from the valence band's top, as the known error's measurements of such crystals are too, a shift tells as much of that top as of the atom's charge. Counted from the Fermi level, as most spectra are, the line would lie higher by up to that top's real distance from the conduction band. The top is r²SCAN's, whose error differs between kinds of state, so a small shift between two crystals with unlike tops may be the functional's.", "A positive shift is a higher binding energy than the reference's. The initial-state part is from the level's depth in the ground state, and the screening part is positive where the hole is screened less well than in the reference. Satellites, vibrations and surfaces are left out.", "The level's depth is from the crystal's own cell, and the screening part from two runs of the supercell with the same settings, with the hole and without. There the hole's atom is a species of its own, and the others may have softer PAW files.", "The reference was calculated at its measured structure.", "The remaining notes are on the crystal's structure and ground state.", "In a wide-gap oxide of Ti, V, Nb, Ta, Mo or W, the gap in r²SCAN is typically 0 to 15% below the measured edge of absorption, by our tests."], "values": {"binding_energy_from_the_valence_band_top_eV": 33.09, "binding_energy_shift_eV": 1.69, "initial_state_part_eV": 0.32, "screening_part_eV": 1.38, "counted_from": "the valence band's top", "reference_counted_from": "the Fermi level"}, "structure": {"cell": {"a": 9.242, "c": 8.728}, "sites": [["Sc", "18f", 0.0331, 0.2498, 0.639], ["W", "3a", 0, 0, 0], ["O", "18f", 0.0243, 0.1847, 0.8796], ["O", "18f", 0.0242, 0.2169, 0.3945]], "relaxed_in": "r²SCAN", "starting_structure": "a calculated one from the Materials Cloud three-dimensional crystals database, as copied in the data set Massive Atomic Diversity"}, "ground_state": {"method": "r²SCAN", "program": "our DFT code", "energy_above_hull_meV_per_atom": 0, "magnetic_order": "none"}, "run_times": {"this_property": ["Our DFT code, r²SCAN DFPT permittivity and Born charges with their ground state (19 atoms, 54 k-points, 96-point k-mesh for the field's response in a reduced basis): 1.9 min on 16 vCPUs (AMD EPYC).", "pydefect, image-charge correction: 2 s on 4 vCPUs (AMD EPYC).", "Its runs, timed or not, include those on its reference."]}}